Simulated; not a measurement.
{"formula": "CsUNb2O8", "space_group": "P-3m1", "property": "orbital make-up of the electronic states", "method": {"name": "r²SCAN+U (U = 1 eV on uranium), with Löwdin's projections of the states", "program": "dft", "known_error": "We haven't tested it with a U on an f shell, and without a U another choice of orbitals often changes a share by 10 to 60% of itself, and typically moves a centre by 0.1 eV, or by 0.3 for an early metal's d and 0.7 for a metal's p."}, "notes": ["The DFT code projects the states on free atoms' orbitals, made orthogonal by Löwdin's method, and our own script averages over energy, so counts and shares are approximate.", "A shell's centre is the mean energy of the middle 80% of its filled states, over all its element's atoms, and its marks are the means around their 10% and 90% points. Its count includes its share of the bonds, so a formally empty shell has one too.", "What a shell has below the lowest energy that is counted, as in the 2s bands of N, O and F, is left out, so its count can be short.", "Energies are from the valence-band top, and states are counted down to −12 eV, or −17 for Cs 5p. A shell may have gaps between its marks, so its centre is a mean and needn't be a level. Weight in a distant band can pull a mark far out, and the centre too.", "The U lowers the filled states of the shell that it acts on and raises the empty ones, so these figures depend on its size.", "In reality the 5f states of U are much changed by spin–orbit coupling and by correlation, which are left out, so their figures are only a rough guide.", "The shares of the highest filled and the lowest empty state are means over any states that are degenerate with them. Those within 0.3 eV can differ, since a flatter band nearby can outweigh that state.", "The rest of the states lies in shells that aren't named, such as most elements' outer s, or in no orbital, as between the atoms. Most metals' empty p shells aren't projected on, so their neighbours' counts and shares take in part of that weight.", "The empty d shell of Cs isn't projected on, so the other atoms' shares take in part of that weight.", "The d shell of U is wide enough to take in part of the neighbours' states, so its weight in the filled states can be too high.", "These states are calculated without spin–orbit coupling, which would split Cs 5p.", "The remaining notes are on the crystal's structure and ground state.", "The ground state's moments on uranium are the spins alone, without the orbital moments that spin–orbit coupling brings. The real moments on uranium, and their order, may be quite different, or they may vanish.", "In our tests on UO₂, CeO₂ and CeF₃, the gap in r²SCAN+U was about 1 to 3 eV too narrow (against the measured gaps in Chen and Kaltsoyannis, J. Phys. Chem. C 126, 11426, 2022; Lukens et al., Chemical Science, 2023; and Itoh et al., Journal of Luminescence, 2009).", "With spin–orbit coupling a gap in r²SCAN+U is usually too narrow, so it needn't be nearer the real one than the gap without.", "r²SCAN+U can choose the wrong magnetic order, or give one to a crystal that really has none."], "caution": "The crystal's structure or ground state is in some doubt; see the notes after the results.", "structure": {"cell": {"a": 6.084, "c": 8.203}, "sites": [["Cs", "1a", 0, 0, 0], ["U", "1b", 0, 0, 0.5], ["Nb", "2d", "1/3", "2/3", 0.2714], ["O", "2d", "1/3", "2/3", 0.0589], ["O", "6i", 0.1634, 0.8366, 0.3442]], "relaxed_in": "r²SCAN+U (U = 1 eV on uranium)", "starting_structure": "a calculated one from the Alexandria database"}, "values": {"filled_shells": {"Cs 5p": {"electrons_per_atom": 6.0, "centre_eV": -6.66, "lower_mark_eV": -6.8, "upper_mark_eV": -6.0}, "U 6d": {"electrons_per_atom": 1.5, "centre_eV": -3.92, "lower_mark_eV": -5.1, "upper_mark_eV": -2.3}, "U 5f": {"electrons_per_atom": 2.5, "centre_eV": -1.65, "lower_mark_eV": -3.7, "upper_mark_eV": 0.0}, "Nb 4d": {"electrons_per_atom": 2.6, "centre_eV": -3.62, "lower_mark_eV": -4.9, "upper_mark_eV": -2.3}, "O 2p": {"electrons_per_atom": 4.7, "centre_eV": -2.64, "lower_mark_eV": -4.5, "upper_mark_eV": -1.4}}, "shares_within_0.3_eV_of_the_valence_band_top_percent": {"U 5f": 99}, "shares_within_0.3_eV_of_the_conduction_band_bottom_percent": {"U 5f": 74, "Nb 4d": 14, "O 2p": 6, "the rest": 6}, "shares_of_the_highest_filled_state_percent": {"U 5f": 99, "the rest": 1}, "shares_of_the_lowest_empty_state_percent": {"U 5f": 73, "Nb 4d": 19, "O 2p": 2, "the rest": 6}, "other_spins_edge_below_the_valence_band_top_eV": 1.13, "other_spins_edge_above_the_conduction_band_bottom_eV": 0.3, "top_and_bottom_have_opposite_spins": false}, "ground_state": {"method": "r²SCAN+U", "program": "dft", "energy_above_hull_meV_per_atom": 99, "magnetic_order": "ferromagnetic", "kind_of_order_is_decided_in_this_method": false}, "notes_on_the_results": {"notes": ["The highest energy at which Cs 5p holds most of the states is −6.56 eV, and the next band begins 1.50 eV above that.", "The remaining notes are on the crystal's structure and ground state.", "The magnetic order is undecided, since the lowest states are too close to rank with confidence.", "The electrons with a U may settle in several states, and this is the lowest that a search found in this cell."]}, "run_times": {"this_property": ["r²SCAN+U single point with density of states (12 atoms, 75 k-points, 847-point k-mesh for the density of states, spin-polarised): 24 s on 16 vCPUs (Intel Xeon)."]}}